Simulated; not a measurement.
{"material": "amorphous Y₂Zr₂O₇ on 4H-SiC", "family": "amorphous insulators on GaN and silicon carbide", "design": {"channel": "4H-SiC", "host": "Zr", "guest": "Y", "share": 0.5, "nitrogen": 0}, "what": "one cell of amorphous Y₂Zr₂O₇", "formula": "Y18Zr18O63", "method": "Quenched from the melt with the learned potential PET-MAD, which also gave the vibrations, and relaxed with its cell in r²SCAN (our DFT code). The gap with vibrations is from one snapshot, so its difference from the gap at rest is noisy. A gap is at Γ. It passes over one filled level for every 20 anions, and up to as many empty ones that are spread over fewer than ten atoms. The optical permittivity is from r²SCAN in VASP.", "check_against_measurements": {"summary": "Barriers for holes were compared with 18 photoemission values from three groups, mostly of simple oxides on GaN. A change of insulator within one group's values was 0.63 eV off, against 1.03 eV for predicting no change, but among the metal oxides alone it was hardly better than predicting no change. Barriers for electrons failed the same check (1.6 eV off, no better than no change), and oxynitrides, the interface's own dipole and the other properties are unchecked.", "properties": {"barrier for holes": {"bar": "missed, with an error in a change of 0.63 eV, where 0.5 was allowed and predicting no change gives 1.03", "least_change_taken_as_resolved": "0.65 eV"}}, "failed": {"barrier for electrons": "an error in a change of 1.63 eV, against a bar of 0.50 and 1.60 for predicting no change"}}, "known_limit": "Against 12 measured cases on GaN and SiC, ten of this method's conduction edges were within about 0.8 eV, as often high as low. MgO's was about 3 eV too low, and that of an oxide of Al and Ti 1.5 eV too high. So a change in the barrier for electrons between insulators was no better than predicting none.", "caveats": ["By our own rule, a cell is partly crystallised if its cations' strongest Bragg peak is over half a perfect crystal's. Glassy ones have 0.15 to 0.4 of it, and some lie between.", "The hybrid's gaps of these glasses can miss those of real films by about 2 eV either way. Silica's is 9.9 eV against a measured 8.9 (Afanas'ev and Stesmans, 2000), and MgO's barriers on GaN are 2.3 eV for holes and 0.1 for electrons, against a measured 1.2 and 2.8 (Supardan and colleagues, 2019)."], "quench_ps": 13.8, "partly_crystallised": false, "density_g_cm3": 5.339, "optical_permittivity_zz": 4.211, "gap_ev": {"r2scan": 4.291, "hse06": 5.362, "dielectric_dependent_pbe0": 6.005, "dielectric_dependent_pbe0_with_vibrations": 5.634}, "cations": {"Y": {"anions_around": 6.611, "median_bond_angstrom": 2.309}, "Zr": {"anions_around": 6.389, "median_bond_angstrom": 2.127}}, "largest_force_left_ev_angstrom": 0.066, "structure_from_learned_potential": {"lattice_angstrom": [[10.983, 0.0, 0.0], [0.0, 10.983, 0.0], [0.0, 0.0, 10.983]], "sites_fractional": [["O", 0.2292, 0.5896, 0.9727], ["Zr", 0.2699, 0.2206, 0.979], ["O", 0.5381, 0.7481, 0.0399], ["O", 0.2161, 0.3398, 0.1168], ["Zr", 0.8805, 0.4438, 0.5421], ["Zr", 0.999, 0.0142, 0.8587], ["O", 0.9795, 0.6427, 0.2101], ["Zr", 0.1061, 0.5245, 0.1219], ["O", 0.5047, 0.5566, 0.6038], ["O", 0.0109, 0.6426, 0.9768], ["Y", 0.6715, 0.2545, 0.3705], ["O", 0.3262, 0.5774, 0.4662], ["O", 0.7792, 0.9097, 0.0925], ["O", 0.0072, 0.6325, 0.7401], ["O", 0.1406, 0.7145, 0.4072], ["Y", 0.149, 0.986, 0.1592], ["Y", 0.7092, 0.9712, 0.8973], ["Y", 0.1438, 0.5928, 0.5713], ["O", 0.77, 0.6552, 0.0736], ["Y", 0.3293, 0.4854, 0.8348], ["O", 0.5447, 0.0733, 0.5504], ["O", 0.4909, 0.3358, 0.6745], ["Zr", 0.9643, 0.7656, 0.3721], ["Y", 0.9609, 0.2442, 0.089], ["O", 0.0918, 0.9327, 0.7306], ["O", 0.3131, 0.8157, 0.941], ["O", 0.7941, 0.8552, 0.3522], ["O", 0.7216, 0.3851, 0.874], ["O", 0.4339, 0.3001, 0.999], ["Zr", 0.4803, 0.1539, 0.7003], ["Zr", 0.9197, 0.7848, 0.0615], ["O", 0.8734, 0.8492, 0.8722], ["Y", 0.4105, 0.3951, 0.1975], ["O", 0.94, 0.6301, 0.5079], ["O", 0.2535, 0.4341, 0.6484], ["O", 0.2057, 0.3194, 0.8408], ["O", 0.6548, 0.4355, 0.1129], ["O", 0.9327, 0.3977, 0.736], ["O", 0.6251, 0.1611, 0.8176], ["Zr", 0.3153, 0.7308, 0.3634], ["Zr", 0.6333, 0.4654, 0.7124], ["Y", 0.6528, 0.785, 0.2076], ["Y", 0.2153, 0.0058, 0.5138], ["O", 0.4915, 0.6781, 0.2973], ["O", 0.4466, 0.5362, 0.0603], ["O", 0.3605, 0.0985, 0.8362], ["Zr", 0.3888, 0.4115, 0.5198], ["O", 0.2973, 0.1821, 0.6138], ["Y", 0.1386, 0.7487, 0.8519], ["Zr", 0.1406, 0.2781, 0.6614], ["O", 0.3394, 0.8431, 0.514], ["O", 0.5603, 0.0311, 0.0362], ["O", 0.3087, 0.3409, 0.3726], ["O", 0.2716, 0.6643, 0.7248], ["O", 0.0221, 0.1264, 0.2362], ["O", 0.7339, 0.6278, 0.3234], ["O", 0.5428, 0.422, 0.4003], ["Zr", 0.9077, 0.5227, 0.8688], ["Y", 0.6315, 0.2403, 0.037], ["O", 0.5176, 0.5568, 0.8324], ["O", 0.7436, 0.3189, 0.6223], ["O", 0.2547, 0.5943, 0.2109], ["Y", 0.444, 0.7489, 0.6677], ["O", 0.7951, 0.8892, 0.591], ["O", 0.9451, 0.4292, 0.0212], ["O", 0.8136, 0.3903, 0.3875], ["O", 0.0935, 0.1251, 0.9899], ["Y", 0.8382, 0.7258, 0.6765], ["Zr", 0.8137, 0.2383, 0.7843], ["O", 0.2553, 0.0681, 0.331], ["O", 0.3176, 0.0584, 0.071], ["O", 0.9897, 0.8752, 0.2139], ["O", 0.8309, 0.1561, 0.9594], ["O", 0.0193, 0.3991, 0.2357], ["Zr", 0.6181, 0.5734, 0.9921], ["O", 0.7754, 0.2133, 0.1954], ["Y", 0.4335, 0.0507, 0.235], ["O", 0.7791, 0.0924, 0.4363], ["Zr", 0.3569, 0.6943, 0.0794], ["O", 0.5834, 0.9496, 0.3075], ["O", 0.0691, 0.8872, 0.9914], ["O", 0.5862, 0.7709, 0.5243], ["O", 0.8294, 0.0515, 0.7535], ["O", 0.5221, 0.2258, 0.2305], ["Zr", 0.5962, 0.6021, 0.4346], ["Y", 0.1273, 0.2664, 0.3464], ["Zr", 0.6573, 0.9379, 0.4794], ["Y", 0.9245, 0.0435, 0.5722], ["O", 0.7496, 0.6096, 0.8228], ["Y", 0.845, 0.0248, 0.2522], ["O", 0.3138, 0.8392, 0.2053], ["O", 0.0295, 0.9175, 0.4623], ["O", 0.0797, 0.1626, 0.5162], ["O", 0.5316, 0.9, 0.7949], ["O", 0.0625, 0.4, 0.5214], ["Y", 0.8276, 0.4947, 0.21], ["O", 0.0051, 0.1779, 0.7479], ["Zr", 0.4238, 0.9605, 0.9356], ["O", 0.735, 0.5609, 0.5873]]}, "structure_after_r2scan": {"lattice_angstrom": [[11.005, 0.011, -0.303], [0.011, 10.96, -0.005], [-0.303, -0.005, 10.968]], "sites_fractional": [["O", 0.2305, 0.5818, 0.9731], ["Zr", 0.2656, 0.2151, 0.9823], ["O", 0.5211, 0.7743, 0.0371], ["O", 0.2142, 0.3197, 0.1348], ["Zr", 0.8821, 0.4459, 0.5341], ["Zr", 0.0005, 0.0033, 0.8695], ["O", 0.9796, 0.6438, 0.1995], ["Zr", 0.0942, 0.5266, 0.111], ["O", 0.5075, 0.5726, 0.6244], ["O", 0.9928, 0.6379, 0.9679], ["Y", 0.6559, 0.2565, 0.4189], ["O", 0.3195, 0.5783, 0.4723], ["O", 0.7744, 0.9144, 0.0899], ["O", 0.9895, 0.6239, 0.7249], ["O", 0.1343, 0.719, 0.4162], ["Y", 0.1467, 0.984, 0.1651], ["Y", 0.7021, 0.9822, 0.9067], ["Y", 0.1379, 0.5867, 0.5655], ["O", 0.7572, 0.6746, 0.0987], ["Y", 0.3271, 0.4717, 0.8349], ["O", 0.555, 0.0967, 0.5462], ["O", 0.4907, 0.3346, 0.6807], ["Zr", 0.9572, 0.7828, 0.3878], ["Y", 0.9545, 0.2441, 0.0689], ["O", 0.0737, 0.9126, 0.7341], ["O", 0.3033, 0.814, 0.9351], ["O", 0.7841, 0.8718, 0.3421], ["O", 0.765, 0.3697, 0.8507], ["O", 0.4172, 0.3218, 0.0088], ["Zr", 0.478, 0.1483, 0.7056], ["Zr", 0.9104, 0.7831, 0.0662], ["O", 0.8573, 0.8564, 0.8684], ["Y", 0.3923, 0.4023, 0.2059], ["O", 0.9408, 0.6052, 0.4697], ["O", 0.2503, 0.4272, 0.648], ["O", 0.2034, 0.308, 0.8366], ["O", 0.6894, 0.4409, 0.0869], ["O", 0.9517, 0.376, 0.7086], ["O", 0.6273, 0.1695, 0.8327], ["Zr", 0.3037, 0.7274, 0.3644], ["Zr", 0.6369, 0.4616, 0.7235], ["Y", 0.6407, 0.7987, 0.2196], ["Y", 0.2367, 0.0187, 0.4984], ["O", 0.4899, 0.7055, 0.3343], ["O", 0.472, 0.5577, 0.1062], ["O", 0.3688, 0.1068, 0.8538], ["Zr", 0.3893, 0.4176, 0.5279], ["O", 0.3027, 0.171, 0.6251], ["Y", 0.1298, 0.7387, 0.847], ["Zr", 0.1292, 0.2767, 0.6557], ["O", 0.3447, 0.8452, 0.5142], ["O", 0.5569, 0.0397, 0.0508], ["O", 0.312, 0.3373, 0.3833], ["O", 0.2666, 0.6608, 0.7252], ["O", 0.0212, 0.1326, 0.2249], ["O", 0.7225, 0.6373, 0.3379], ["O", 0.5439, 0.4384, 0.4235], ["Zr", 0.9133, 0.5008, 0.8487], ["Y", 0.6162, 0.2522, 0.0386], ["O", 0.5207, 0.5172, 0.8571], ["O", 0.7291, 0.3179, 0.6103], ["O", 0.2551, 0.5843, 0.212], ["Y", 0.4348, 0.7609, 0.6725], ["O", 0.8665, 0.8464, 0.5474], ["O", 0.0087, 0.4093, 0.975], ["O", 0.8054, 0.3775, 0.383], ["O", 0.0967, 0.1178, 0.9897], ["Y", 0.8141, 0.7404, 0.6962], ["Zr", 0.8108, 0.2135, 0.7518], ["O", 0.2644, 0.0793, 0.3202], ["O", 0.3164, 0.0506, 0.0756], ["O", 0.9821, 0.8759, 0.2162], ["O", 0.8564, 0.1178, 0.918], ["O", 0.0022, 0.4009, 0.2136], ["Zr", 0.6197, 0.5879, 0.0026], ["O", 0.7797, 0.1983, 0.1439], ["Y", 0.4431, 0.0698, 0.2377], ["O", 0.7917, 0.0975, 0.4363], ["Zr", 0.349, 0.6957, 0.0805], ["O", 0.5719, 0.9574, 0.3352], ["O", 0.0659, 0.8756, 0.996], ["O", 0.624, 0.7868, 0.5728], ["O", 0.7762, 0.0371, 0.6816], ["O", 0.531, 0.2453, 0.2403], ["Zr", 0.5999, 0.6184, 0.4585], ["Y", 0.1246, 0.2737, 0.3345], ["Zr", 0.6802, 0.9533, 0.4932], ["Y", 0.954, 0.025, 0.5737], ["O", 0.7431, 0.6021, 0.8416], ["Y", 0.8453, 0.0377, 0.2465], ["O", 0.2959, 0.8285, 0.2029], ["O", 0.0567, 0.9346, 0.4378], ["O", 0.0901, 0.1626, 0.5103], ["O", 0.5167, 0.9209, 0.7925], ["O", 0.0633, 0.3946, 0.5062], ["Y", 0.8253, 0.5102, 0.2307], ["O", 0.9966, 0.1516, 0.7329], ["Zr", 0.4207, 0.9552, 0.9483], ["O", 0.7443, 0.5583, 0.6042]]}, "run_times": ["r²SCAN and HSE06 on the channel's crystal in our DFT code (8 atoms): 8 s on 16 vCPUs (Intel Xeon).", "melt, quench and vibrations of the glass with PET-MAD, 6 runs (99 atoms): 1,968 to 2,516 s each on 4 vCPUs (AMD EPYC).", "r²SCAN relaxation of the glass in our DFT code, 6 runs (99 atoms): 97 to 996 s each on 16 vCPUs (AMD EPYC, Intel Xeon).", "levels of the glass in our DFT code, once with HSE06 and twice with dielectric-dependent PBE0, 6 runs (99 atoms): 216 to 471 s each on 16 vCPUs (AMD EPYC, Intel Xeon).", "melt and quench of the insulator on the channel with PET-MAD, 10 runs (268 atoms): 637 to 2,072 s each on 16 vCPUs (AMD EPYC, Intel Xeon).", "r²SCAN relaxation of the stack in our DFT code, 10 runs (364 atoms): 155 to 815 s each on 16 vCPUs (AMD EPYC, Intel Xeon)."]}